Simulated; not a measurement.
{"formula": "CdAl2Br6Cl2", "space_group": "P-3", "property": "spin–orbit splittings at the band edges", "method": {"name": "r²SCAN with spin–orbit coupling", "program": "dft", "known_error": "In our tests on 11 semiconductors with no atom heavier than tellurium, r²SCAN's split-off energies were typically 5% under the measured ones (in Carrier and Wei, arXiv:cond-mat/0403409), while its gaps are usually too narrow, and its spin splittings have had only one test against measurement (Sakano et al., arXiv:1205.3005)."}, "notes": ["The bands, and so the gap, were made self-consistent with spin–orbit coupling, with no atom moved.", "The crystal has an inversion, which with time reversal keeps every level twofold, so no band's spins are split.", "The remaining notes are on the crystal's structure and ground state.", "The gap of a halide in r²SCAN+rVV10 is typically 25 to 35% too narrow, by our tests."], "structure": {"cell": {"a": 6.61, "c": 9.238}, "sites": [["Cd", "1a", 0, 0, 0], ["Al", "2d", "1/3", "2/3", 0.2645], ["Br", "6g", -0.0035, 0.3385, 0.177], ["Cl", "2d", "1/3", "2/3", 0.4903]], "relaxed_in": "r²SCAN+rVV10", "starting_structure": "a calculated one from the Alexandria database"}, "values": {"r²SCAN_gap_without_the_coupling_eV": 3.72, "r²SCAN_gap_with_the_coupling_eV": 3.62, "valence_top_at": "Γ", "conduction_bottom_at": "Γ", "valence_spin_splitting_meV": 0, "valence_spin_splitting_coefficient_α_eV_Å": 0, "conduction_spin_splitting_meV": 0, "conduction_spin_splitting_coefficient_α_eV_Å": 0}, "ground_state": {"method": "r²SCAN+rVV10", "program": "dft", "energy_above_hull_meV_per_atom": 50, "magnetic_order": "none"}, "notes_on_the_results": {"notes": ["Without the coupling, neither edge is a threefold level that lies clear of the other bands, so no split-off energy is given."]}, "run_times": {"this_property": ["r²SCAN single point, 2 runs (11 atoms): 10 s (24 k-points) and 17 s (150 k-points) on 4 vCPUs (Intel Xeon).", "r²SCAN single point with band energies, 2 runs (11 atoms, 24 k-points): 14 s (bands at 18 k-points) and 17 s (bands at 38 k-points) on 4 vCPUs (Intel Xeon).", "r²SCAN+SOC single point with band energies (11 atoms, 24 k-points, with a search for the band edges over many further k-points): 20 s on 16 vCPUs (Intel Xeon).", "Together these used 9.2 vCPU-minutes."]}}